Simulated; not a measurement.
{"formula": "SrRhAl2", "space_group": "Cmcm", "property": "plasma frequency and Fermi velocity", "method": {"name": "r²SCAN", "program": "The DFT code and BoltzTraP2 26.3.1", "known_error": "In our tests on 28 metals, its plasma frequencies missed the measured ones by 13% in the median and were mostly too high, most of all in the magnets Fe and FeSn, at 1.7 and 2.6 times the measured."}, "notes": ["BoltzTraP2 interpolated the bands from 1400 irreducible k-points. The sums over the Fermi surface are at 300 K, without spin–orbit coupling. The plasma frequency is Drude's, unscreened. All electrons are taken to have one mean free path λ, which isn't calculated. Correlations that make electrons heavier are left out."], "values": {"plasma_frequency_eV": 4.43, "rms_fermi_velocity_1e5_m_per_s": 5.97, "resistivity_times_mean_free_path_1e-16_ohm_m2": 16.4, "lowest_plasma_frequency_eV": 2.47, "highest_plasma_frequency_eV": 5.26, "resistivity_times_mean_free_path_along_best_axis_1e-16_ohm_m2": 12.0, "resistivity_times_mean_free_path_along_worst_axis_1e-16_ohm_m2": 37.8}, "structure": {"cell": {"a": 4.225, "b": 11.455, "c": 7.299}, "sites": [["Sr", "4c", 0, 0.0471, 0.25], ["Rh", "4c", 0, 0.782, 0.25], ["Al", "8f", 0, 0.3142, 0.0625]], "relaxed_in": "r²SCAN", "starting_structure": "a calculated one from the Alexandria database"}, "ground_state": {"method": "r²SCAN", "program": "dft", "energy_above_hull_meV_per_atom": 31, "magnetic_order": "none"}, "notes_on_the_results": {"notes": ["The plasma frequency is 5.26 eV along a, 5.01 along c and 2.47 along b, with a root mean square of 4.43. On their own k-mesh, these sums have 0.46 states per eV and atom at the Fermi level.", "The resistivity times λ is 12.0 × 10⁻¹⁶ Ω m² along a, 13.6 along c and 37.8 along b, with a harmonic mean of 16.4."]}, "run_times": {"this_property": ["r²SCAN single point with band energies (8 atoms, 240 k-points, bands at 88 k-points): 16 s on 4 vCPUs (AMD EPYC).", "r²SCAN single point with band energies, 6 runs (8 atoms, 240 k-points): from 7 s (bands at 228 k-points) to 15 s (bands at 1,400 k-points) on 16 vCPUs (AMD EPYC), summing to 64 s.", "BoltzTraP2, band interpolation and Boltzmann transport, 4 runs (8 atoms, 6 bands): from 5 s (88 irreducible k-points) to 13 s (1,400 irreducible k-points) on 4 vCPUs (Intel Xeon), summing to 31 s.", "Together these used 20 vCPU-minutes."]}}